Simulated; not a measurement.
{"film": "amorphous InGaZnO₄", "guest": "Rb", "method": "Plane-wave PAW DFT in our DFT code, at Γ, in fixed periodic cells with one added atom of the guest. Many starts were proposed by a learned potential, and r²SCAN found every structure here, with a cutoff of 330 eV, coarse grids and a held total spin. Energies are single points at those structures, with a free spin and the program's search for lower electronic states, in r²SCAN, r²SCAN+rVV10 and PBEsol at 570 eV, and in HSE06 and DD-PBE0 at 510 eV. (The cutoffs are smooth, and the program's warnings quote their upper ends, 10% higher.) Another method may prefer another site, spin or path than r²SCAN's. DD-PBE0 is PBE0 with 1/ε∞ of exact exchange, here 0.25. A full shell with a wide gap was tested for a magnetic state only in r²SCAN. There is no spin–orbit coupling, and no thermal or zero-point term. A cell's highest filled and lowest empty Kohn–Sham levels are given where they lie at the guest, shifted for its images, which can put them outside the gap.", "cells": "The film is modelled by 6 periodic cells, with no surface, which were chosen from 8 for a low energy and a wide gap. First the learned potential PET-MAD-S 1.6 quenched them from the melt at a median rate of about 60 K/ps, with springs to keep hot anions from pairing. r²SCAN, in an earlier build of our DFT code, then aged each by keeping whichever of over 100 local disturbances lowered it, and r²SCAN+rVV10 relaxed it to zero stress. This record uses 3 of them.", "check_against_measurements": "We found no measured energy of solution or charge level to check these against. Ten ions' bonds in silica, two silicate glasses and As₂Se₃ were a mean of 3.7% from those in X-ray absorption, and mostly too long, which missed our mark of 3%. The measured ions have compensating charges nearby, which these lack, and six are in a glass of another composition.", "known_errors": "Cells scatter by a median 0.14 eV, and in 10 trials another seed's first search moved the stablest energy by a mean of 0.15 eV (each about 6% of a typical one), and at worst by 0.65 eV. In cells four times as large, 9 energies at charge +1 moved by a mean of 0.02 eV (about 1%), 16 at +2 by 0.10 eV (2%), and 10 at higher charges by 0.25 eV (5%), and at worst by 0.53 eV. About a tenth of charged sites have a potential that is centred away from the guest, and can be further off. VASP's r²SCAN, at the same structures, differed from 21 energies of solution by a mean of 0.04 eV (1.5%). A search twice as hard found a site over 0.1 eV lower for 16 of 81 charges, and ended that much higher for 3. Real films have rarer and deeper sites, and other defects, than a few small cells do, and their density may differ.", "film_alone": {"atoms_in_a_cell": {"Ga": 15, "In": 15, "O": 60, "Zn": 15}, "density_g_per_cm3": 6.12, "r²SCAN_permittivity_at_Γ_as_a_median_of_three_cells": {"static": 12.6, "optical": 3.97}, "gap_at_Γ_eV": {"r²SCAN": 1.51, "r²SCAN+rVV10": 1.47, "PBEsol": 0.96, "HSE06": 2.66, "DD-PBE0": 3.38}}, "definitions": "An energy of solution is that of moving one atom from its own crystal (bcc Rb, relaxed in each semilocal method on a dense mesh), or from the vacuum, to the lowest site found in a cell. Any electrons go to or from the middle of that method's gap. A real contact sets another Fermi level, and each eV higher adds the charge × 1 eV, so a negative energy needn't mean that the metal dissolves. A charge is the whole cell's, and needn't be the guest's oxidation state. Its images are corrected by Kumagai and Oba's scheme. Charges from 0 to +1 were tried. A learned potential relaxed over 100 starts in a cell, in its voids and its bonds, and at each charge r²SCAN relaxed the lowest few and some others. In cell 3 r²SCAN also started from low sites found there for K. The guest replaces no atom, so a slow reaction with the film could end lower. A charge has values only if r²SCAN leaves no loose electron, hole or spin in the film in at least half of the cells, though the film's own bonds may take up or give a pair of electrons. A level under 0 or over the gap lies in a band. Two of the film's atoms count as bonded up to 0.33 Å over their covalent radii's sum, unless both are Si, Ge, B or P and they share two or more N, O or C neighbours. A bond is listed as broken or made only if their distance also changes by over 0.5 Å, and a metal's contacts with metals, Si or Ge aren't listed.", "stablest_charge_at_mid-gap": {"r²SCAN": "+1", "r²SCAN+rVV10": "+1", "PBEsol": "+1", "HSE06": "+1", "DD-PBE0": "+1"}, "its_mean_energy_of_solution_eV": {"from_its_crystal": {"r²SCAN": -2.41, "r²SCAN+rVV10": -2.78, "PBEsol": -2.44}, "from_the_free_atom": {"r²SCAN": -3.15, "r²SCAN+rVV10": -3.61, "PBEsol": -3.27, "HSE06": -2.96, "DD-PBE0": -3.02}}, "references'_moments_μB": {"the_free_atom": 1.0}, "methods_agree_on": {"the_sign_from_its_crystal": true, "the_sign_from_the_free_atom": true}, "by_charge": {"+1": {"mean_from_its_crystal_eV": {"r²SCAN": -2.41, "r²SCAN+rVV10": -2.78, "PBEsol": -2.44}, "mean_from_the_free_atom_eV": {"r²SCAN": -3.15, "r²SCAN+rVV10": -3.61, "PBEsol": -3.27, "HSE06": -2.96, "DD-PBE0": -3.02}, "r²SCAN_lowest_sites": {"cell 1": {"from_its_crystal_eV": -2.04, "charge_correction_in_that_eV": 0.2, "film's_bonds_changed": {"broken": {"In–O": 2, "Zn–O": 2}, "made": {"In–O": 2, "Zn–O": 2}}, "neighbours_Å": "O 2.59, O 2.61, O 2.73, O 2.74, O 2.84, O 2.98, Ga 2.99, O 3.05, In 3.11, O 3.20, O 3.41, O 3.44", "guest's_Bader_charge_e": 0.82, "cell's_moment_μB": 0, "atoms_within_3.6_Å_of_the_guest_xyz": "O 1.43 1.49 -1.57; O 1.45 -1.94 -0.96; O -2.66 -0.34 -0.51; O -1.88 0.57 1.91; O 1.95 -0.53 2.00; O -1.59 2.51 0.18; Ga -2.50 -1.08 1.23; O -1.17 -2.19 1.78; In -0.50 2.35 1.97; O 1.48 2.67 0.96; In 2.40 -0.33 -2.18; Ga -3.07 1.44 0.00; O -1.30 1.20 -2.91; O -1.44 -2.16 -2.27; In 2.75 -1.96 0.73; Zn 2.43 1.33 2.10; Ga 0.35 -2.68 -2.21; Ga 0.24 2.17 -2.83"}, "cell 2": {"from_its_crystal_eV": -2.42, "charge_correction_in_that_eV": 0.13, "film's_bonds_changed": {"broken": {"Ga–O": 3, "In–O": 8, "Zn–O": 6}, "made": {"Ga–O": 3, "In–O": 9, "Zn–O": 6}}, "neighbours_Å": "O 2.54, O 2.57, O 2.65, O 2.74, O 2.99, O 3.12, O 3.13, O 3.20, O 3.43", "guest's_Bader_charge_e": 0.84, "cell's_moment_μB": 0, "atoms_within_3.6_Å_of_the_guest_xyz": "O -1.89 -1.63 -0.51; O -1.87 1.62 0.70; O 1.94 0.70 -1.66; O 1.24 -2.31 0.79; O 0.01 -0.32 2.97; Ga 2.64 1.59 -0.18; O 1.18 2.84 -0.52; O -1.03 1.88 -2.28; O 2.14 1.73 1.63; Ga 0.83 2.30 -2.28; Ga 1.52 0.72 2.99; O -0.18 -1.52 -3.07; Ga -1.07 -2.82 -1.71; Zn 2.99 -1.57 0.90"}, "cell 3": {"from_its_crystal_eV": -2.77, "charge_correction_in_that_eV": 0.13, "film's_bonds_changed": {"broken": {"Ga–O": 3, "Zn–O": 6}, "made": {"Ga–O": 5, "In–O": 1, "Zn–O": 5}}, "neighbours_Å": "O 2.66, O 2.76, O 2.83, O 2.84, O 2.86, O 2.93, Zn 3.02, Ga 3.05, O 3.14, Ga 3.86", "guest's_Bader_charge_e": 0.85, "cell's_moment_μB": 0, "atoms_within_3.6_Å_of_the_guest_xyz": "O 1.60 0.21 -2.12; O 1.78 2.01 0.62; O 0.43 -2.78 -0.28; O -2.07 -1.92 -0.29; O -1.68 0.35 2.28; O -1.75 1.06 -2.10; Zn 1.74 2.10 -1.30; Ga -2.42 -1.21 1.41; O -0.83 -1.95 2.32; Ga 0.37 -3.11 1.51"}}}}, "charges_with_no_value": {"0": "In r²SCAN an electron lies in the film, away from the guest, in most or all of the cells."}, "run_times": ["the guest's starting places, by geometry alone, 3 runs: 10 to 22 s each on 4 vCPUs (Intel Xeon).", "relaxations with a learned potential, and not DFT, 12 runs (106 atoms): 5 to 26 s each on one shared H100.", "relaxations at each charge, in r²SCAN at the searches' cutoff, in our DFT code, 3 runs (106 atoms): 557 to 1,303 s each on 8 vCPUs (AMD EPYC, Intel Xeon).", "single points in r²SCAN, then r²SCAN+rVV10, then PBEsol, with the search for lower states, in our DFT code, 6 runs (105 to 106 atoms): 70 to 180 s each on 8 vCPUs (AMD EPYC, AMD EPYC 9755, Intel Xeon).", "single points in HSE06, then DD-PBE0, with the search for lower states, in our DFT code, 3 runs (105 atoms): 19 to 26 s each on one H200.", "relaxations of the film with the guest taken out, in r²SCAN at the searches' cutoff, in our DFT code, 4 runs (105 atoms): 71 to 233 s each on 4 vCPUs (AMD EPYC, AMD EPYC 9755, Intel Xeon).", "single points in r²SCAN, with the search for lower states, in our DFT code, 3 runs (105 atoms): 35 to 97 s each on 8 vCPUs (AMD EPYC, AMD EPYC 9755).", "single points in HSE06, then DD-PBE0, with the search for lower states, in our DFT code (106 atoms): 186 s on 16 vCPUs (Intel Xeon).", "relaxations at each charge, in r²SCAN at the searches' cutoff, in our DFT code, 2 runs (106 atoms): 2 to 40 s each on 4 vCPUs (AMD EPYC, AMD EPYC 9755).", "single points in HSE06, then DD-PBE0, with the search for lower states, in our DFT code, 2 runs (106 atoms): 33 to 38 s each on one H100.", "the free atom in r²SCAN, in our DFT code (1 atoms): 24 s on 8 vCPUs (AMD EPYC).", "the free atom in r²SCAN+rVV10, in our DFT code (1 atoms): 31 s on 8 vCPUs (AMD EPYC).", "the free atom in PBEsol, in our DFT code (1 atoms): 10 s on 8 vCPUs (AMD EPYC).", "the free atom in HSE06, in our DFT code (1 atoms): 27 s on 8 vCPUs (AMD EPYC).", "the free atom in DD-PBE0, in our DFT code (1 atoms): 110 s on 8 vCPUs (Intel Xeon).", "the guest's own crystal, relaxed in r²SCAN, in our DFT code (1 atoms): 12 s on 8 vCPUs (AMD EPYC).", "the guest's own crystal, relaxed in r²SCAN+rVV10, in our DFT code (1 atoms): 15 s on 8 vCPUs (AMD EPYC).", "the guest's own crystal, relaxed in PBEsol, in our DFT code (1 atoms): 9 s on 8 vCPUs (AMD EPYC)."]}